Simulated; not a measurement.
{"property": "XPS core-level shifts at a defect", "host": "α-Al₂O₃", "formula": "Al2O3", "space_group": "R-3c", "defect": "Si on a site of Al next to Zn on a site of Al", "symbol": "Si_Al–Zn_Al(0)", "charge": 0, "series": ["Core-level shifts of Si in α-Al₂O₃", "Core-level shifts of Zn in α-Al₂O₃", "Core-level shifts of the host's atoms around a guest on a site of Al next to Zn on a site of Al in α-Al₂O₃"], "method": "Every value is calculated by DFT, and not measured, in the plane-wave PAW program VASP 6.6.1. The cell has 190 sites, on a lattice from r²SCAN in our DFT code, with one mean-value k-point, a cutoff of 410 eV, a finer grid for the density than usual and the PAW files Al_GW, O, Si_GW and Zn. The start is the lowest state of this charge in an earlier search of many sites, shapes and spins, in r²SCAN and HSE06. Its relaxation is in the meta-GGA r²SCAN, as a closed shell. That state's bonds, charges and core levels are used to choose at most three atoms, within 5.5 Å of the defect. On that structure, r²SCAN, the screened hybrid HSE06 and the GGA PBEsol give each one's binding energy as the difference of two total energies (ΔSCF), without and with a whole core hole. Its electron leaves the cell, the valence electrons relax, and the atoms and the other core electrons are held. The hole has no spin, and there is no spin–orbit coupling. Such an energy holds a constant of the PAW file, so only its shift is given, from a reference in the same supercell. Our own code aligns each cell with the perfect one by its far atoms' core levels, and takes out the potential of a charged defect's images, as Kumagai and Oba's point charges (Phys. Rev. B 89, 195205) in the crystal's calculated static permittivity. Bader charges are from critic2, with the smooth valence density summed in the whole density's basins, so they can differ from all-electron ones. The warm-ups start from neutral atoms' density, which in a charged cell draws a harmless warning from VASP's mixer (BRMIX).", "definitions": "A positive shift is to a higher binding energy. It's that between two peaks of one sample, with one Fermi level, in the limit of few defects. A defect that moves the Fermi level also moves all the peaks together, which isn't counted. A charged defect's own potential is counted, with no screening by free carriers or by a nearby defect of the other sign. The initial-state part is from the Kohn–Sham core level in the ground state, and the screening part is the rest, which is negative where the electrons screen the hole better than at the reference. The final state is the one that an SCF with a closed shell reached, and there are no satellites, widths or intensities. Few atoms lie beside a dilute defect, so a shift doesn't show that its peak could be seen. A small v is a vacancy.", "lab_check": "This method missed its lab check, whose mark was a mean miss of 25%. On 36 shifts of a host's atom with one or two known bonds changed, r²SCAN's mean miss was 0.63 eV, or 56% of the measured shifts' mean size (59% in HSE06 and 52% in PBEsol). Of the 34 that were measured at 0.3 eV or more, it gave 33 the right sign and 1 almost no shift, but it gave the smaller shift of Si–H in silicon the wrong sign. All are lines of O, C, Si, Ge or As, so no metal's line was checked, and none was measured at a lone defect in a bulk crystal. They are of the same bond at a surface, at an interface or in a film, where its strain, screening and charge differ. Our shift was too large in 13 of the 14 where our defect was charged (mostly O–H), and too small in 15 of the 22 where it was neutral. On 6 shifts between two forms of a guest, mostly in heavily doped or implanted samples, r²SCAN's mean miss was 2.55 eV (89%), with every sign right. Most of that miss is from two shifts in SiO₂ between forms of opposite charge, which it made about 2.5 times too large.", "known_error": "In our tests in r²SCAN, a cell about twice as large moved 35 shifts at 16 charged defects by a mean 0.02 eV (1.5% of their mean size) and at most 0.08, and 12 shifts at 6 neutral ones by a mean 0.04 eV (6%) and at most 0.15, at a deep defect in silicon. A cutoff of 600 eV with harder PAW files for the light elements moved 20 shifts by a mean 0.01 eV (0.7%). Like atoms' core levels in the perfect cells differ by up to 0.04 eV, and mostly by under 0.01, so a shift of under 0.1 eV means little. Searching 61 defects again, with three times the random moves, found a lower state at 7 of their 183 stable charges (4%).", "notes": ["In our tests on a few gas molecules, the frozen core of this PAW file for Si made Si 2p shifts about 10% larger than all-electron ΔSCF's in PySCF with bonds to F or Cl, and about 20% with bonds to O."], "lines": [{"line": "Si 2p", "atom": "Si1", "which": "the defect's own Si", "neighbours_in_r²SCAN": "6 O at 1.82 Å", "Bader_charge_in_r²SCAN_e": 3.24, "against": "the line of Si_Al(+1) in the same crystal", "shift_eV": {"r²SCAN": -0.62, "HSE06": -0.62, "PBEsol": -0.6}, "agreement_between_methods": "The three methods agree on the sign. They span 0.02 eV, or 3% of their mean size.", "parts_in_r²SCAN_eV": {"initial_state": -0.62, "screening": 0.0}, "alignment_and_images_included_in_r²SCAN_eV": -0.38, "reference_sites_in_r²SCAN": [{"neighbours": "6 O at 1.76 to 1.87 Å", "Bader_charge_e": 3.23}]}, {"line": "Zn 2p", "atom": "Zn2", "which": "the defect's own Zn", "neighbours_in_r²SCAN": "6 O at 1.91 to 2.25 Å", "Bader_charge_in_r²SCAN_e": 1.35, "against": "the line of Zn_Al(-1) in the same crystal", "shift_eV": {"r²SCAN": 0.61, "HSE06": 0.6, "PBEsol": 0.59}, "agreement_between_methods": "The three methods agree on the sign. They span 0.02 eV, or 3% of their mean size.", "parts_in_r²SCAN_eV": {"initial_state": 0.66, "screening": -0.05}, "alignment_and_images_included_in_r²SCAN_eV": 0.35, "reference_sites_in_r²SCAN": [{"neighbours": "6 O at 1.94 to 2.19 Å", "Bader_charge_e": 1.35}]}, {"line": "O 1s", "atom": "O6", "which": "the O whose bonds the defect changes most, or one of several such, which is on or near a site of its own, 1.8 Å from the nearest part of the defect", "neighbours_in_r²SCAN": "1 Si at 1.82 Å, 2 Al at 1.84 to 1.88 Å and 1 Zn at 2.25 Å", "Bader_charge_in_r²SCAN_e": -1.64, "against": "the line of O in the perfect crystal", "shift_eV": {"r²SCAN": -0.04, "HSE06": -0.03, "PBEsol": -0.05}, "agreement_between_methods": "The three methods agree that it's within 0.1 eV of zero. They span 0.02 eV.", "parts_in_r²SCAN_eV": {"initial_state": 0.09, "screening": -0.13}, "alignment_and_images_included_in_r²SCAN_eV": -0.03, "reference_sites_in_r²SCAN": [{"neighbours": "4 Al at 1.86 to 1.97 Å", "Bader_charge_e": -1.68}]}], "structure_in_r²SCAN": {"shape": "One Si lies on a 6-fold site of Al, with 6 O at 1.82 Å. One Zn lies on a 6-fold site of Al, with 6 O at 1.91 to 2.25 Å. Those two atoms are 2.80 Å apart.", "largest_force_eV_per_Å": 0.03, "nearest_and_most_shifted_atoms": {"columns": "atom, x, y and z (Å from the defect's middle), Bader charge (e), and initial-state shift (eV; Al 2p, O 1s, Si 2p and Zn 2p) from its own site in the perfect crystal, or for one of the defect's own atoms from its reference", "rows": ["Si1 0.000 0.000 -1.400 +3.24 -0.62", "Zn2 0.000 0.001 1.400 +1.35 +0.66", "O3 -0.860 1.303 -2.329 -1.67 +0.39", "O4 -0.699 -1.397 -2.329 -1.67 +0.40", "O5 1.559 0.093 -2.329 -1.67 +0.39", "O6 0.747 -1.252 -0.314 -1.64 +0.09", "O7 -1.458 -0.021 -0.313 -1.64 +0.09", "O8 0.711 1.273 -0.314 -1.64 +0.09", "O9 1.811 -0.122 1.999 -1.59 -0.24", "O10 -0.800 1.630 1.999 -1.59 -0.24", "O11 -1.012 -1.508 1.999 -1.59 -0.24", "Al12 0.002 -2.761 -1.051 +2.52 -0.03", "Al13 -2.392 1.378 -1.051 +2.52 -0.03", "Al14 2.390 1.382 -1.052 +2.52 -0.03", "Al15 -0.013 2.722 0.640 +2.53 +0.01", "Al16 2.364 -1.350 0.640 +2.53 +0.01", "O17 -0.727 4.059 1.966 -1.68 -0.21", "O18 3.878 -1.400 1.966 -1.68 -0.21"]}, "references": {"Si_Al(+1)": "One Si lies on a 6-fold site of Al, with 6 O at 1.76 to 1.87 Å.", "Zn_Al(-1)": "One Zn lies on a 6-fold site of Al, with 6 O at 1.94 to 2.19 Å."}, "primitive_cell_Å": ["-4.7596 0.0000 0.0000", "2.3798 -4.1219 0.0000", "-2.3798 1.3740 4.3321"], "supercell_matrix": [[-2, -3, -1], [0, 2, -1], [3, 0, -1]], "nearest_image_Å": 12.7}, "run_times": ["r²SCAN relaxation in VASP, with core levels and a triplet's single point, 3 runs (190 atoms): 514 to 609 s each on 16 vCPUs (AMD EPYC).", "r²SCAN relaxation of the perfect cell in VASP, with core levels (190 atoms): 185 s on 16 vCPUs (Intel Xeon).", "r²SCAN single point in VASP, and its Bader charges in critic2, 4 runs (190 atoms): 348 to 503 s each on 16 vCPUs (AMD EPYC, Intel Xeon).", "r²SCAN single points without a core hole and with each, in VASP, from a semilocal warm-up, 4 runs (190 atoms): 408 to 909 s each on 16 vCPUs (AMD EPYC).", "HSE06 single point without a core hole, in VASP, from a semilocal warm-up, 4 runs (190 atoms): 898 to 1,335 s each on 16 vCPUs (AMD EPYC).", "HSE06 single point with a core hole, in VASP, from a semilocal warm-up, 6 runs (190 atoms): 965 to 1,296 s each on 16 vCPUs (AMD EPYC, Intel Xeon).", "PBEsol single points without a core hole and with each, in VASP, from a semilocal warm-up, 4 runs (190 atoms): 210 to 458 s each on 16 vCPUs (AMD EPYC, Intel Xeon).", "PBEsol single point without a core hole, in VASP, from a semilocal warm-up (190 atoms): 137 s on 16 vCPUs (AMD EPYC)."]}